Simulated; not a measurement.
{"series": "Responses to fields and strains: Fluorite oxides with 1 Ca on cation sites and 1 anion vacancy, in a cell of 32 formula units, as a (111) film at 0% strain", "what_changes": "the host", "about": "These values are gathered from the members' own records, and the series may have further members that aren't given here. A pair of members is compared in the methods that have both. The methods disagree on it if two put it in opposite orders, each by more than any stated margin, and it's otherwise too close to tell if one is within that margin. Signs are counted likewise. A percentage is null where the mean size is within the margin. Agreement between methods doesn't show that they're right.", "quantities": [{"quantity": "the polar phase's static permittivity normal to the film", "methods_and_checks": ["DFT, for one domain at 0 K, from structures that the learned potential PET-MAD proposed. Each functional has its own relaxations. Against measurements, the static permittivity of stress-free cells in r²SCAN+rVV10 had errors of −31 to +145% (8 values) in HfO2 and its alloys and −11 to +27% (6 values) in ZrO2 and its alloys."], "members": [{"member": "Hf0.5Zr0.5O2", "r²SCAN+rVV10": 23.4, "r²SCAN": 24.1, "PBEsol": 24.7, "LDA": 23.3}, {"member": "HfO2", "r²SCAN+rVV10": 21.2, "r²SCAN": 21.9, "PBEsol": 22.6, "LDA": 21.4}, {"member": "ZrO2", "r²SCAN+rVV10": 25.6, "r²SCAN": 26.4, "PBEsol": 26.9, "LDA": 25.2}], "agreement": {"margin": 0.3, "all methods": {"on_each_member's_sign": {"agree": 3, "disagree": 0}, "on_each_pair's_order": {"agree": 3, "disagree": 0}}, "r²SCAN against r²SCAN+rVV10": {"on_each_member's_sign": {"agree": 3, "disagree": 0}, "on_each_pair's_order": {"agree": 3, "disagree": 0}, "mean_difference": 0.733, "mean_absolute_difference_as_percent_of_the_mean_size": 3.1, "mean_absolute_difference_in_changes_between_members_as_percent_of_their_mean_size": 2.3}, "PBEsol against r²SCAN+rVV10": {"on_each_member's_sign": {"agree": 3, "disagree": 0}, "on_each_pair's_order": {"agree": 3, "disagree": 0}, "mean_difference": 1.33, "mean_absolute_difference_as_percent_of_the_mean_size": 5.7, "mean_absolute_difference_in_changes_between_members_as_percent_of_their_mean_size": 2.3}, "LDA against r²SCAN+rVV10": {"on_each_member's_sign": {"agree": 3, "disagree": 0}, "on_each_pair's_order": {"agree": 3, "disagree": 0}, "mean_difference": -0.1, "mean_absolute_difference_as_percent_of_the_mean_size": 1.0, "mean_absolute_difference_in_changes_between_members_as_percent_of_their_mean_size": 13.6}}}, {"quantity": "the polar phase's e33, in C/m²", "methods_and_checks": ["DFT, for one domain at 0 K, from structures that the learned potential PET-MAD proposed. Each functional has its own relaxations. Signs are for an axis along the polarisation, as counted from the fluorite structure. This quantity wasn't checked against measurements in HfO2 or ZrO2."], "members": [{"member": "Hf0.5Zr0.5O2", "r²SCAN+rVV10": -1.37, "r²SCAN": -1.2, "PBEsol": -1.28, "LDA": -1.48}, {"member": "HfO2", "r²SCAN+rVV10": -1.3, "r²SCAN": -1.17, "PBEsol": -1.22, "LDA": -1.36}, {"member": "ZrO2", "r²SCAN+rVV10": -1.49, "r²SCAN": -1.29, "PBEsol": -1.38, "LDA": -1.62}], "agreement": {"margin": 0.015, "all methods": {"on_each_member's_sign": {"agree": 3, "disagree": 0}, "on_each_pair's_order": {"agree": 3, "disagree": 0}}, "r²SCAN against r²SCAN+rVV10": {"on_each_member's_sign": {"agree": 3, "disagree": 0}, "on_each_pair's_order": {"agree": 3, "disagree": 0}, "mean_difference": 0.167, "mean_absolute_difference_as_percent_of_the_mean_size": 12.0, "mean_absolute_difference_in_changes_between_members_as_percent_of_their_mean_size": 36.8}, "PBEsol against r²SCAN+rVV10": {"on_each_member's_sign": {"agree": 3, "disagree": 0}, "on_each_pair's_order": {"agree": 3, "disagree": 0}, "mean_difference": 0.0933, "mean_absolute_difference_as_percent_of_the_mean_size": 6.7, "mean_absolute_difference_in_changes_between_members_as_percent_of_their_mean_size": 15.8}, "LDA against r²SCAN+rVV10": {"on_each_member's_sign": {"agree": 3, "disagree": 0}, "on_each_pair's_order": {"agree": 3, "disagree": 0}, "mean_difference": -0.1, "mean_absolute_difference_as_percent_of_the_mean_size": 7.2, "mean_absolute_difference_in_changes_between_members_as_percent_of_their_mean_size": 36.8}}}, {"quantity": "the polar phase's d33 with its plane clamped, in pm/V", "methods_and_checks": ["DFT, for one domain at 0 K, from structures that the learned potential PET-MAD proposed. Each functional has its own relaxations. Signs are for an axis along the polarisation, as counted from the fluorite structure. This quantity wasn't checked against measurements in HfO2 or ZrO2."], "members": [{"member": "Hf0.5Zr0.5O2", "r²SCAN+rVV10": -2.13, "r²SCAN": -2.35, "PBEsol": -2.02, "LDA": -1.63}, {"member": "HfO2", "r²SCAN+rVV10": -1.88, "r²SCAN": -2.14, "PBEsol": -1.83, "LDA": -1.47}, {"member": "ZrO2", "r²SCAN+rVV10": -2.34, "r²SCAN": -2.57, "PBEsol": -2.18, "LDA": -1.76}], "agreement": {"margin": 0.05, "all methods": {"on_each_member's_sign": {"agree": 3, "disagree": 0}, "on_each_pair's_order": {"agree": 3, "disagree": 0}}, "r²SCAN against r²SCAN+rVV10": {"on_each_member's_sign": {"agree": 3, "disagree": 0}, "on_each_pair's_order": {"agree": 3, "disagree": 0}, "mean_difference": -0.237, "mean_absolute_difference_as_percent_of_the_mean_size": 11.2, "mean_absolute_difference_in_changes_between_members_as_percent_of_their_mean_size": 8.7}, "PBEsol against r²SCAN+rVV10": {"on_each_member's_sign": {"agree": 3, "disagree": 0}, "on_each_pair's_order": {"agree": 3, "disagree": 0}, "mean_difference": 0.107, "mean_absolute_difference_as_percent_of_the_mean_size": 5.0, "mean_absolute_difference_in_changes_between_members_as_percent_of_their_mean_size": 23.9}, "LDA against r²SCAN+rVV10": {"on_each_member's_sign": {"agree": 3, "disagree": 0}, "on_each_pair's_order": {"agree": 3, "disagree": 0}, "mean_difference": 0.497, "mean_absolute_difference_as_percent_of_the_mean_size": 23.5, "mean_absolute_difference_in_changes_between_members_as_percent_of_their_mean_size": 37.0}}}, {"quantity": "the tetragonal phase's static permittivity normal to the film, with its fourfold axis at about 55° to the film's normal", "methods_and_checks": ["DFT, for one domain at 0 K, from structures that the learned potential PET-MAD proposed. Each functional has its own relaxations. Against measurements, the static permittivity of stress-free cells in r²SCAN+rVV10 had errors of −31 to +145% (8 values) in HfO2 and its alloys and −11 to +27% (6 values) in ZrO2 and its alloys."], "members": [{"member": "Hf0.5Zr0.5O2", "r²SCAN+rVV10": 69.3, "r²SCAN": 95.1, "PBEsol": 77.6, "LDA": 46.5}, {"member": "HfO2", "note": "In every method the tetragonal cell has distorted with the cell's own period, and only 33 to 48% of the Hf and Zr that could have eight bonds keep them. That can halve its permittivity. The tetragonal phase's ions don't respond linearly to fields of ±1 MV/cm in r²SCAN+rVV10, so its linear values may hold only for much smaller ones.", "r²SCAN+rVV10": 34.7, "r²SCAN": 34.7, "PBEsol": 36.3, "LDA": 36.4}, {"member": "ZrO2", "r²SCAN+rVV10": 45.6, "r²SCAN": 52.1, "PBEsol": 48.1, "LDA": 38.0}], "agreement": {"margin": 0.5, "all methods": {"on_each_member's_sign": {"agree": 3, "disagree": 0}, "on_each_pair's_order": {"agree": 3, "disagree": 0}}, "r²SCAN against r²SCAN+rVV10": {"on_each_member's_sign": {"agree": 3, "disagree": 0}, "on_each_pair's_order": {"agree": 3, "disagree": 0}, "mean_difference": 10.8, "mean_absolute_difference_as_percent_of_the_mean_size": 21.6, "mean_absolute_difference_in_changes_between_members_as_percent_of_their_mean_size": 74.6}, "PBEsol against r²SCAN+rVV10": {"on_each_member's_sign": {"agree": 3, "disagree": 0}, "on_each_pair's_order": {"agree": 3, "disagree": 0}, "mean_difference": 4.13, "mean_absolute_difference_as_percent_of_the_mean_size": 8.3, "mean_absolute_difference_in_changes_between_members_as_percent_of_their_mean_size": 19.4}, "LDA against r²SCAN+rVV10": {"on_each_member's_sign": {"agree": 3, "disagree": 0}, "on_each_pair's_order": {"agree": 3, "disagree": 0}, "mean_difference": -9.57, "mean_absolute_difference_as_percent_of_the_mean_size": 21.5, "mean_absolute_difference_in_changes_between_members_as_percent_of_their_mean_size": 70.8}}}, {"quantity": "the monoclinic phase's static permittivity normal to the film, with its long axis (when stress-free) at about 55° to the film's normal, its twofold axis at about 55° to the film's normal and the normal within its acute angle", "methods_and_checks": ["DFT, for one domain at 0 K, from structures that the learned potential PET-MAD proposed. Each functional has its own relaxations. Against measurements, the static permittivity of stress-free cells in r²SCAN+rVV10 had errors of −31 to +145% (8 values) in HfO2 and its alloys and −11 to +27% (6 values) in ZrO2 and its alloys."], "members": [{"member": "Hf0.5Zr0.5O2", "note": "In every method the monoclinic cell lies 32 to 38% of the way from the pure phase to the tetragonal phase, so its permittivity can be far from an undistorted one's.", "r²SCAN+rVV10": 23.3, "r²SCAN": 22.2, "PBEsol": 22.7}, {"member": "HfO2", "note": "In every method the monoclinic cell lies 25 to 29% of the way from the pure phase to the polar phase or the tetragonal phase, so its permittivity can be far from an undistorted one's.", "r²SCAN+rVV10": 20.2, "r²SCAN": 20.3, "PBEsol": 20.8, "LDA": 20.0}], "agreement": {"margin": 0.2, "all methods": {"on_each_member's_sign": {"agree": 2, "disagree": 0}, "on_each_pair's_order": {"agree": 1, "disagree": 0}}, "r²SCAN against r²SCAN+rVV10": {"on_each_member's_sign": {"agree": 2, "disagree": 0}, "on_each_pair's_order": {"agree": 1, "disagree": 0}, "mean_difference": -0.5, "mean_absolute_difference_as_percent_of_the_mean_size": 2.8, "mean_absolute_difference_in_changes_between_members_as_percent_of_their_mean_size": 38.7}, "PBEsol against r²SCAN+rVV10": {"on_each_member's_sign": {"agree": 2, "disagree": 0}, "on_each_pair's_order": {"agree": 1, "disagree": 0}, "mean_difference": 0.0, "mean_absolute_difference_as_percent_of_the_mean_size": 2.8, "mean_absolute_difference_in_changes_between_members_as_percent_of_their_mean_size": 38.7}}}]}